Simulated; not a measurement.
{"formula": "Ca2IrSn2", "space_group": "C2/m", "property": "electric field gradients and quadrupole couplings", "method": {"name": "r²SCAN", "program": "dft", "known_error": "These runs use's own PAW data, which differ from the ground state's."}, "notes": ["The gradients are for atoms at rest. Vzz is the tensor's principal value of largest size. A coupling is the size of eQVzz/h, for the isotope's tabulated quadrupole moment Q (Stone, IAEA, INDC(NDS)-0833, 2021). A site's number counts its element's sites in the structure's order.", "Spin–orbit coupling is left out, which can move the gradients at and beside Ir and Sn. In our tests it moved some heavy elements' by next to nothing, and Bi's in Bi₂Se₃ by over half."], "caution": "Some of these results are doubtful; see the notes after them.", "structure": {"cell": {"a": 11.152, "b": 4.575, "c": 11.128, "beta": 116.39}, "sites": [["Ca", "4i", 0.0042, 0, 0.1688], ["Ca", "4i", 0.1871, 0, 0.6172], ["Ir", "4i", 0.2818, 0, 0.1631], ["Sn", "4i", 0.3336, 0, 0.9442], ["Sn", "4i", 0.4814, 0, 0.622]], "relaxed_in": "r²SCAN", "starting_structure": "a calculated one from the Open Quantum Materials Database"}, "values": {"sites": {"Ca1": {"Vzz_1e21_V_per_m2": -2.3, "asymmetry": 0.26, "isotope": "43Ca", "quadrupole_coupling_size_MHz": 2.27, "highest_NQR_line_MHz": 0.484}, "Ca2": {"Vzz_1e21_V_per_m2": -0.58, "asymmetry": 0.53, "isotope": "43Ca", "quadrupole_coupling_size_MHz": 0.576, "highest_NQR_line_MHz": 0.12}, "Ir": {"Vzz_1e21_V_per_m2": 16.1, "asymmetry": 0.37, "Vzz_axis": "towards a neighbouring Sn", "isotope": "191Ir", "quadrupole_coupling_size_MHz": 317, "highest_NQR_line_MHz": 162}, "Sn1": {"Vzz_1e21_V_per_m2": -18.2, "asymmetry": 0.69}, "Sn2": {"Vzz_1e21_V_per_m2": 13.5, "asymmetry": 0.64}}}, "ground_state": {"method": "r²SCAN", "program": "dft", "energy_above_hull_meV_per_atom": 2, "magnetic_order": "none"}, "notes_on_the_results": {"notes": ["By Löwdin's projections in the DFT code, Ir's d orbitals hold 8.26 electrons, and dxy + dx²−y² − (dxz + dyz)/2 − dz² is −0.09, with z along the axis of Vzz. These counts move charge from anions to cations, so they compare only between sites with like neighbours, and to about 0.03 electron. A positive imbalance makes Vzz more positive, but uneven p orbitals, which aren't counted, often outweigh it.", "The gradient at Ir is less sure than the known error says.", "At Ca1, Ca2, Sn1 and Sn2, a coarser mesh of k-points may change the gradient by up to a quarter, or by 0.04 × 10²¹ V/m² where it is small."]}, "run_times": {"this_property": ["r²SCAN single point with electric field gradients (10 atoms, 1,620 k-points): 40 s on 16 vCPUs (Intel Xeon).", "r²SCAN single point with electric field gradients on a coarser k-mesh as a check (10 atoms, 864 k-points): 2.0 min on 4 vCPUs (Intel Xeon).", "r²SCAN single point (10 atoms, 450 k-points): 18 s on 16 vCPUs (AMD EPYC).", "Together these used 23 vCPU-minutes."]}}